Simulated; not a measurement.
{"formula": "BiTiSbO6", "space_group": "P312", "property": "relaxed structure and formation energy", "method": {"name": "r²SCAN", "program": "dft", "known_error": "On oxides and halides in our tests, it missed measured formation enthalpies by 0.07 eV per atom and volumes by 1% on average. Its competing phases and elements may have used any of our builds. Put on one zero, their energies agreed within 0.13 meV per atom in nine of ten, but about one magnetic run in fifty ended in another state."}, "notes": ["A learned potential took the relaxation's first steps, and DFT finished it. No distortion of lower symmetry was looked for, except any that an order of spins or orbitals brings, so the crystal may be unstable against one.", "The values with spin–orbit coupling rest on a further run, with no atom moved. All the others leave it out. In our tests on four compounds of Pb, formation energies lay 0.12 eV per atom below measured enthalpies on average without the coupling, and 0.03 below with it.", "The hull is built from a list of measured and predicted phases of these elements, in the same method. Most of those were relaxed by a learned potential and then loosely by DFT, which in a few left the potential's cell as it was.", "In our tests the cohesive energies of 22 transition metals missed by 0.4 eV per atom on average, and a compound carries its elements' errors in proportion.", "Without spin–orbit coupling, which lowers free atoms of Tl, Pb, Bi and Po, the cohesive energy is too high.", "With spin–orbit coupling a gap in r²SCAN is usually too narrow, so it needn't be nearer the real one than the gap without."], "values": {"formation_energy_eV_per_atom": -2.092, "energy_above_hull_meV_per_atom": 27, "cohesive_energy_eV_per_atom": 5.04, "band_gap_eV": 2.21, "gap_is_direct": true, "least_direct_gap_eV": 2.21, "density_g_per_cm3": 6.7, "volume_Å3_per_atom": 13.06, "magnetic_order": "none", "formation_energy_with_spin_orbit_eV_per_atom": -2.026, "band_gap_with_spin_orbit_eV": 2.08, "least_direct_gap_with_spin_orbit_eV": 2.09, "dimensions_of_bonding": 3, "is_polar": false, "nearest_neighbours_Å": {"Ti–O": 1.97, "Sb–O": 1.98, "Bi–O": 2.39}, "neighbours": {"Bi": "6 O at 2.39 Å [BiO₆ octahedron]", "Ti": "6 O at 1.97 Å [TiO₆ octahedron, angles 81 to 94°]", "Sb": "6 O at 1.98 Å [SbO₆ octahedron, angles 80 to 94°]", "O": "1 Ti at 1.97 Å, 1 Sb at 1.98 Å (Ti–O–Sb 100°) and 1 Bi at 2.39 Å"}, "shortest_distances_of_other_pairs_Å": {"Ti–Sb": 3.02, "Bi–Ti": 3.91, "Bi–Sb": 3.91}, "lowest_mixture_of_other_formulas": [{"formula": "BiSbO4", "space_group": "C2/c", "share_of_atoms": 0.667, "formation_energy_eV_per_atom": -1.516, "structure_is_from": "the Materials Project"}, {"formula": "TiO2", "space_group": "I4_1/amd", "share_of_atoms": 0.333, "formation_energy_eV_per_atom": -3.326, "structure_is_from": "the Materials Project"}], "energy_above_that_mixture_meV_per_atom": 27}, "structure": {"cell": {"a": 5.231, "c": 4.961}, "sites": [["Bi", "1a", 0, 0, 0], ["Ti", "1d", "1/3", "2/3", 0.5], ["Sb", "1f", "2/3", "1/3", 0.5], ["O", "6l", 0.0022, 0.3715, 0.2825]], "relaxed_in": "r²SCAN", "before_relaxation": {"source": "a calculated one, made by putting other elements into a structure from the Materials Project or the Crystallography Open Database and relaxing it with the learned potential PET-OMat", "space_group": "P312", "cell": {"a": 5.291, "c": 5.003}, "sites": [["Bi", "1a", 0, 0, 0], ["Ti", "1d", "1/3", "2/3", 0.5], ["Sb", "1f", "2/3", "1/3", 0.5], ["O", "6l", 0.0035, 0.3717, 0.2818]]}}, "notes_on_the_results": {"notes": ["Through its 6 O, Bi shares corners with 6 Ti and 6 Sb. Through its 6 O, Ti shares edges with 3 Sb, and corners with 6 Bi. Through its 6 O, Sb shares edges with 3 Ti, and corners with 6 Bi.", "The formation energy is relative to rhombohedral Bi, ω-Ti (lower in r²SCAN than its usual form), rhombohedral Sb and O₂ molecules.", "The TiO₂ in the mixture lies 14 meV per atom below its usual form, which is in space group P4_2/mnm (COD 9001681).", "Another structure of this formula, one from Alexandria in space group P-31c, is level with the crystal, and has nearly the same volume.", "No moments survive from a start with parallel spins.", "The band gap is direct, at A.", "Without spin–orbit coupling, a wide gap in r²SCAN of an oxide of Bi is typically within about 10% of the measured edge of absorption."]}, "run_times": {"relaxation_and_ground_state": ["r²SCAN single point, 3 runs (9 atoms): from 6 s (4×4×4 k-mesh) to 11 s (392 k-points) on 4 vCPUs (AMD EPYC), summing to 25 s.", "r²SCAN relaxation (9 atoms, 96 k-points, 4 steps): 9 s on 4 vCPUs (AMD EPYC).", "r²SCAN single point with band energies, 3 runs (9 atoms, 96 k-points): from 6 s (bands at 11 k-points) to 12 s (bands at 81 k-points) on 4 vCPUs (AMD EPYC), summing to 25 s.", "r²SCAN+SOC single point with band energies (9 atoms, 4×4×4 k-mesh, bands at 10 k-points): 13 s on 4 vCPUs (AMD EPYC).", "r²SCAN+SOC single point with band energies (9 atoms, 4×4×4 k-mesh, with a search for the band edges over many further k-points): 6 s on 16 vCPUs (AMD EPYC).", "Together these used 6.4 vCPU-minutes."]}}